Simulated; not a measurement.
{"formula": "LaZnGeF", "space_group": "P4/nmm", "property": "electric field gradients and quadrupole couplings", "method": {"name": "r²SCAN", "program": "dft", "known_error": "In our tests on 74 crystals, 83 quadrupole couplings of various elements lay typically 10% from the measured ones, and within 25% four times in five, though small ones can be far off."}, "notes": ["The gradients are for atoms at rest. Vzz is the tensor's principal value of largest size. A coupling is the size of eQVzz/h, for the isotope's tabulated quadrupole moment Q (Stone, IAEA, INDC(NDS)-0833, 2021)."], "caution": "Some of these results are doubtful; see the notes after them.", "structure": {"origin_choice": 2, "cell": {"a": 4.084, "c": 8.804}, "sites": [["La", "2c", 0.25, 0.25, 0.3193], ["Zn", "2a", 0.75, 0.25, 0], ["Ge", "2c", 0.25, 0.25, 0.8218], ["F", "2b", 0.75, 0.25, 0.5]], "relaxed_in": "r²SCAN", "starting_structure": "a calculated one from the Alexandria database"}, "values": {"sites": {"La": {"Vzz_1e21_V_per_m2": 5.2, "asymmetry": 0.0, "Vzz_axis": "along c", "isotope": "139La", "quadrupole_coupling_size_MHz": 25.9, "highest_NQR_line_MHz": 5.55}, "Zn": {"Vzz_1e21_V_per_m2": -2.1, "asymmetry": 0.0, "isotope": "67Zn", "quadrupole_coupling_size_MHz": 6.2, "highest_NQR_line_MHz": 1.86}, "Ge": {"Vzz_1e21_V_per_m2": 2.32, "asymmetry": 0.0, "isotope": "73Ge", "quadrupole_coupling_size_MHz": 11.0, "highest_NQR_line_MHz": 1.83}, "F": {"Vzz_1e21_V_per_m2": 0.69, "asymmetry": 0.0}}}, "ground_state": {"method": "r²SCAN", "program": "dft", "energy_above_hull_meV_per_atom": 0, "magnetic_order": "none"}, "notes_on_the_results": {"notes": ["At Zn, Ge and F, a coarser mesh of k-points may change the gradient by up to a quarter, or by 0.04 × 10²¹ V/m² where it is small.", "The remaining notes are on the crystal's structure and ground state.", "The ground state's bands, in r²SCAN, touch or overlap only slightly, and that functional can close a real gap."]}, "run_times": {"this_property": ["r²SCAN single point with electric field gradients (8 atoms, 2,700 k-points): 14 s on 16 vCPUs (AMD EPYC).", "r²SCAN single point with electric field gradients (8 atoms, 1,210 k-points): 31 s on 4 vCPUs (AMD EPYC).", "Together these used 5.8 vCPU-minutes."]}}